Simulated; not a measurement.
{"formula": "BaMg11Au", "space_group": "C2/m", "property": "electric field gradients and quadrupole couplings", "method": {"name": "r²SCAN", "program": "dft", "known_error": "These runs use's own PAW data, which differ from the ground state's."}, "notes": ["The gradients are for atoms at rest. Vzz is the tensor's principal value of largest size. A coupling is the size of eQVzz/h, for the isotope's tabulated quadrupole moment Q (Stone, IAEA, INDC(NDS)-0833, 2021). A site's number counts its element's sites in the structure's order.", "Spin–orbit coupling is left out, which can move the gradients at and beside Au. In our tests it moved some heavy elements' by next to nothing, and Bi's in Bi₂Se₃ by over half."], "caution": "Some of these results are doubtful; see the notes after them.", "structure": {"cell": {"a": 5.762, "b": 14.752, "c": 7.838, "beta": 109.54}, "sites": [["Ba", "2a", 0, 0, 0], ["Mg", "2c", 0, 0, 0.5], ["Mg", "4e", 0.25, 0.25, 0], ["Mg", "8j", 0.0999, 0.3923, 0.2321], ["Mg", "8j", 0.1765, 0.1748, 0.361], ["Au", "2d", 0, 0.5, 0.5]], "relaxed_in": "r²SCAN", "starting_structure": "a calculated one from the Alexandria database"}, "values": {"sites": {"Ba": {"Vzz_1e21_V_per_m2": 3.57, "asymmetry": 0.12, "isotope": "137Ba", "quadrupole_coupling_size_MHz": 20.4, "highest_NQR_line_MHz": 10.2}, "Mg1": {"Vzz_1e21_V_per_m2": -0.86, "asymmetry": 0.27, "isotope": "25Mg", "quadrupole_coupling_size_MHz": 4.12, "highest_NQR_line_MHz": 1.22}, "Mg2": {"Vzz_1e21_V_per_m2": 0.51, "asymmetry": 0.18, "isotope": "25Mg", "quadrupole_coupling_size_MHz": 2.46, "highest_NQR_line_MHz": 0.733}, "Mg3": {"Vzz_1e21_V_per_m2": -0.91, "asymmetry": 0.62, "isotope": "25Mg", "quadrupole_coupling_size_MHz": 4.38, "highest_NQR_line_MHz": 1.23}, "Mg4": {"Vzz_1e21_V_per_m2": 0.27, "asymmetry": 0.25, "isotope": "25Mg", "quadrupole_coupling_size_MHz": 1.3, "highest_NQR_line_MHz": 0.385}, "Au": {"Vzz_1e21_V_per_m2": -4.28, "asymmetry": 0.24, "Vzz_axis": "at 63° to its shortest bond (to Mg)", "isotope": "197Au", "quadrupole_coupling_size_MHz": 56.7, "highest_NQR_line_MHz": 28.6}}}, "ground_state": {"method": "r²SCAN", "program": "dft", "energy_above_hull_meV_per_atom": 31, "magnetic_order": "none"}, "notes_on_the_results": {"notes": ["At Au, a coarser mesh of k-points changes the gradient by 11%.", "By Löwdin's projections in the DFT code, Au's d orbitals hold 9.82 electrons, and dxy + dx²−y² − (dxz + dyz)/2 − dz² is 0.00, with z along the axis of Vzz. These counts move charge from anions to cations, so they compare only between sites with like neighbours, and to about 0.03 electron. A positive imbalance makes Vzz more positive, but uneven p orbitals, which aren't counted, often outweigh it.", "The gradient at Au is less sure than the known error says. Those of linear gold(I) were 11 to 38% too small, and those of square-planar gold(III) up to 1.9 mm/s off, most of all where the measured one is near zero.", "At Ba, Mg1, Mg2, Mg3 and Mg4, a coarser mesh of k-points may change the gradient by up to a quarter, or by 0.04 × 10²¹ V/m² where it is small."]}, "run_times": {"this_property": ["r²SCAN single point with electric field gradients (13 atoms, 648 k-points): 2.4 min on 4 vCPUs (Intel Xeon).", "r²SCAN single point with electric field gradients on a coarser k-mesh as a check (13 atoms, 324 k-points): 93 s on 4 vCPUs (Intel Xeon).", "r²SCAN single point (13 atoms, 324 k-points): 20 s on 16 vCPUs (AMD EPYC).", "Together these used 21 vCPU-minutes."]}}